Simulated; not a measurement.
{"film": "amorphous In–Ga–Zn oxide (In:Ga:Zn = 2:1:3)", "defect": "one added H", "method": "Plane-wave PAW DFT in VASP 6.6.1, with the potentials In_d, Ga_d_GW, Zn, O and H, at 450 eV, in a periodic amorphous cell of about 72 metal atoms, made self-consistent at the one k-point (¼, ¼, ¼). Each run begins with a rough one in PBEsol, which in a charged cell gives a BRMIX warning, as it starts from neutral atoms. Every run is a single point at a structure that r²SCAN relaxed in our DFT code, in a cell that a learned potential had quenched. A defect's structure is a minimum from a search about one site. It needn't be the lowest there, nor its charge the stable one. The cell has one defect for about 100 O, and a uniform background cancels any charge. Its O are matched to the perfect film's by the least movement, which also names any vacant site, and a distance from the defect is from the nearest of that site and its H. r²SCAN and LAK are meta-GGAs, and HSE06 is a screened hybrid. A quadrupole coupling, as NMR sees it, is C_Q = eQV_zz/h, where V_zz is the largest principal value in size of the electric field gradient at the nucleus, with the atoms at rest and no spin. η is that tensor's asymmetry, from 0 to 1, and near 1 the sign of C_Q means little. Q is 2.85783 for ²H, −25.58 for ¹⁷O, 772 for ¹¹⁵In, 107 for ⁷¹Ga and 122 for ⁶⁷Zn, in mb (Pyykkö, Mol. Phys. 116, 1328, 2018), the last good to 8%. The cores are frozen, so their polarisation is left out. The atoms described are any H, any hydroxyl's O, the nearest metal to any H on metal and, where electrons are trapped, the nearby metal or pair of metals whose spheres gain most s electrons in r²SCAN. Beside an H, those must also match the metals that hold the electrons in our DFT code. If that leaves no O or no metal, the most changed one is added, which is that within 4 Å whose 1s level the defect moves most, up or down. In, Ga and Zn count as bonded to O within 2.65, 2.35 and 2.5 Å, and to H within 2.45, 2.2 and 2.25, and H to O within 1.3.", "film's_making": "The film is modelled by 7 cubic, periodic and stoichiometric cells of 162 atoms, with no surface and no hydrogen of their own. A learned potential cooled each from a melt, at 10 K/ps from 1,900 to 700 K, at no pressure. 3 more of this film's cells were dropped for beginning to crystallise. r²SCAN relaxed the cells to zero pressure, though a cube keeps a shear stress of about 1 GPa, and aged them: it put a vacancy (neutral, and +2) or a proton at each O, or a hydride beside each metal atom, relaxed, undid that and relaxed again, and kept any form that was over 0.04 eV lower with no O–O or metal–metal bond. A wider search can still find lower ones. A sputtered or ALD film isn't made so, and its structure may differ.", "known_errors": "Against PySCF's r²SCAN with all electrons in 11 small molecules, the gradients at In, Ga and Zn were on average 10 to 12% too small with the usual potentials, and 2 to 4% with semicore ones, which free the next s and p shells. With either they were about 4% too small at O, and 3% too large at H. In four cells of amorphous InGaZnO₄, semicore potentials raised In's by 10%, Ga's by 9% and Zn's by 4%. No value here is corrected for that. In five defects' cells with the usual potentials, a cutoff of 600 eV or four k-points moved an element's in r²SCAN by under 1% on average. No larger cell was tried, and no second code has repeated a film.", "lab_check": "Against seven measured couplings of Zn, Ga and O in crystalline oxides and hydroxides, r²SCAN's median miss was 20%, which misses our bar of 15%, LAK's 20% and HSE06's 18%. r²SCAN's were 20 to 26% too small at three Ga, 43% at the one Zn, and up to 17% too large at three O. With semicore potentials, which we tried afterwards, its median miss was 18%. We found none at In or H, or in a film.", "series": "Quadrupole couplings: added H atoms in amorphous In–Ga–Zn oxide (In:Ga:Zn = 2:1:3)", "cell": {"name": "cell 4, site 109", "atoms_with_no_defect": "In24 Ga12 Zn36 O90", "side_Å": 12.63, "film's_density_g/cm³": 6.06}, "charge": "+1", "hydrogen_is": "a hydroxyl", "atoms_within_4_Å_of_the_defect_or_described_below,_by_their_numbers_in_this_cell,_xyz_in_Å": "H 162: 0.00 0.00 0.00; O 127: -0.57 -0.77 -0.20; O 82: 0.44 1.70 0.48; Zn 44: 0.56 -1.62 -1.65; Ga 30: -0.38 1.23 2.07; In 5: -2.34 0.42 -0.56; O 95: 1.69 0.22 -1.78; Zn 47: -1.62 -1.30 1.63; In 7: 2.46 1.05 0.07; O 152: 2.34 -1.27 0.57; O 109: 0.05 -0.53 2.68; O 98: -1.16 1.46 -2.08; O 151: -2.14 0.82 1.71; Ga 34: 0.33 0.86 -2.94; Zn 55: 2.00 -0.81 2.45; Zn 57: 1.78 -3.10 0.14; O 120: -0.01 -3.43 -1.09; O 113: -3.32 -1.38 0.32; O 111: -0.20 -0.87 -3.49; O 136: 2.75 1.04 2.24; O 108: -2.97 -0.66 -2.34; In 19: 0.30 3.90 0.21", "about_this_form": ["The film doesn't go back once this defect is undone, so its changes include a lasting rearrangement."], "nuclei": [{"nucleus": "²H of atom 162", "is": "a hydroxyl's H", "neighbours_(and_how_many_O_each_metal_has)": "nearest O at 0.981 and 1.82 Å; its O has Zn at 2.02 Å (5 O), In at 2.17 Å (6 O), Zn at 2.18 Å (5 O)", "C_Q_MHz": {"r²SCAN": 0.242, "LAK": 0.24, "HSE06": 0.243}, "η": {"r²SCAN": 0.08, "LAK": 0.08, "HSE06": 0.08}}, {"nucleus": "¹⁷O of atom 127", "is": "a hydroxyl's O", "neighbours_(and_how_many_O_each_metal_has)": "Zn at 2.02 Å (5 O), In at 2.17 Å (6 O), Zn at 2.18 Å (5 O); H at 0.981 Å", "from_the_defect_Å": 0.98, "in_the_perfect_film": "Zn at 1.92 Å (4 O), Zn at 2.01 Å (5 O), In at 2.03 Å (6 O), In at 2.54 Å (5 O)", "moved_from_there_Å": 0.74, "in_the_perfect_film_in_r²SCAN": {"C_Q_MHz": 2.17, "η": 0.16}, "C_Q_MHz": {"r²SCAN": -4.74, "LAK": -5.12, "HSE06": -4.71}, "η": {"r²SCAN": 0.73, "LAK": 0.62, "HSE06": 0.76}}, {"nucleus": "⁶⁷Zn of atom 47", "is": "the most changed metal within 4 Å", "neighbours": "O at 1.96, 2.11, 2.15, 2.18 and 2.18 Å; nearest metal Ga at 2.84 Å", "from_the_defect_Å": 2.64, "in_the_perfect_film": "O at 1.98, 2.01, 2.14, 2.16 and 2.20 Å; nearest metal Ga at 2.88 Å", "moved_from_there_Å": 0.18, "in_the_perfect_film_in_r²SCAN": {"C_Q_MHz": -13.1, "η": 0.89}, "C_Q_MHz": {"r²SCAN": 24.4, "LAK": 25.2, "HSE06": 24.8}, "η": {"r²SCAN": 0.47, "LAK": 0.45, "HSE06": 0.49}}], "other_atoms_within_4_Å": {"columns": "the atom (and its neighbours), its distance from the defect in Å, C_Q in MHz in the perfect film in r²SCAN, the same here in r²SCAN, LAK and HSE06, and η here in r²SCAN", "rows": ["O 82 (In2Ga, was In3Ga) 1.82 2.11 4.55 4.32 4.70 0.28", "Zn 44 (5 O, was 4 O) 2.38 20.3 25.2 25.9 25.5 0.15", "Ga 30 (4 O) 2.44 16.9 -16.6 -16.6 -17.2 0.95", "In 5 (6 O) 2.45 -339 -182 -182 -193 0.87", "O 95 (InGa2Zn) 2.47 -2.17 -3.43 -3.33 -3.49 0.63", "In 7 (6 O) 2.67 212 222 220 232 0.29", "O 152 (InZn3, was Zn4) 2.72 -3.29 -2.88 -2.76 -2.94 0.10", "O 109 (GaZn3) 2.73 -2.60 2.45 2.33 2.54 0.88", "O 98 (In2Ga) 2.79 5.19 -5.05 -4.77 5.29 0.99", "O 151 (In2GaZn) 2.86 3.06 3.39 3.16 3.54 0.31", "Ga 34 (4 O, was 5 O) 3.08 -12.0 15.2 15.2 15.9 0.28", "Zn 55 (4 O) 3.26 -9.8 9.6 9.7 9.8 0.80", "Zn 57 (4 O, was 5 O) 3.58 -22.0 25.5 26.1 26.1 0.53", "O 120 (In2Zn2) 3.59 6.19 6.17 5.82 6.42 0.29", "O 113 (In2Zn2) 3.60 2.33 -1.70 -1.63 -1.80 0.99", "O 111 (InGa2Zn, was InGa2) 3.61 3.96 -2.32 -2.19 -2.44 0.93", "O 136 (In2Zn2) 3.69 -2.83 -2.68 -2.47 -2.80 0.76", "O 108 (In2GaZn) 3.84 3.06 2.53 2.42 2.65 0.61", "In 19 (5 O) 3.92 -259 -202 -200 -216 0.59"]}, "run_times": ["r²SCAN ground state, with core levels and field gradients, in VASP, 2 runs (162 to 163 atoms): 672 to 860 s each on 16 vCPUs (AMD EPYC, Intel Xeon).", "LAK ground state, with core levels and field gradients, in VASP (163 atoms): 918 s on 16 vCPUs (AMD EPYC).", "HSE06 ground state, with core levels and field gradients, in VASP (163 atoms): 2,852 s on 16 vCPUs (AMD EPYC)."]}